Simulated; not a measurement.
{"material": "amorphous Zr₃₆Hf₃₅Ta₂₉ oxide", "family": "optical oxide films and glasses", "design": {"base": "Zr", "second": "Ta", "second_percent": 29, "third": "Hf", "third_percent": 35, "fourth": null, "fourth_percent": 0}, "nominal_atomic_percent": {"Hf": 11.13, "O": 68.2, "Ta": 9.22, "Zr": 11.45}, "method": "One cell of this glass, which learned potentials quenched from the melt and DFT then relaxed. One cell's values scatter about the glass's. Springs kept the hot anions from pairing. So fast a quench leaves more disorder than a real glass has, and the composition may really crystallise or unmix. VASP then calculated the cells in r²SCAN+rVV10 at one k-point, without spin. A cell counts as relaxed if no force is over 0.15 eV/Å. A learned potential proposes how the ions follow a strain or a field, and directions in which it slides are pinned. That can leave one cell's modulus a fifth too high. The moduli are Voigt's averages, an upper bound. Neighbours are counted within 1.32 times the cation's usual distance to its three nearest anions, and their means are over the cations. The mean bond length averages each kind of bond's median. The formation energy is from the elements' crystals and molecules, whose runs had their own cutoff and k-meshes, with no correction. The electrons' responses are plain r²SCAN's. The spectrum is of independent electrons on a finer mesh, with the empty bands raised by HSE06's shift. Tauc's line is fitted where α is 30,000 to 200,000 per cm, and no gap is given where it ends well below the cells' lowest transitions. The index is at 633 nm, from ε∞ in a finite field, with that spectrum's dispersion.", "check_against_measurements": {"summary": "Against measurements on dense films and bulk glasses of oxides and oxynitrides, this method's mean error, and its root-mean-square error in a change, were: density 1% low and 5% (45 cases); Young's modulus 18% low and 21% (29 cases); index 1% high and 3% (34 cases); dielectric constant κ 3% low and 37% (76 cases); Tauc gap 13% low and 23% (31 cases, and 1 with no value). Over amorphous materials of all sorts, they were 1% high and 2% for 50 bond lengths, and 1% high and 13% for 53 coordination numbers. No formation energy or thermal conductivity was compared.", "properties": {"density": {"bar": "met", "least_change_taken_as_resolved": "12%"}, "Young's modulus": {"bar": "missed, with an error in a change of 21% (23% among films), against a bar of 11% and 64% for predicting no change", "least_change_taken_as_resolved": "26%"}, "refractive index": {"bar": "missed, with an error in a change of 4.1% among films, against a bar of 3.5% and 19% for predicting no change", "least_change_taken_as_resolved": "7%"}, "dielectric constant κ": {"bar": "missed, with an error in a change of 37% (45% among films), against a bar of 15% and 90% for predicting no change", "least_change_taken_as_resolved": "57%"}, "Tauc gap": {"bar": "missed, with an error in a change of 23%, against a bar of 9% and 39% for predicting no change", "least_change_taken_as_resolved": "26%"}, "mean bond length": {"bar": "missed, with an error in a change of 2.7% among films, against a bar of 2% and 22% for predicting no change", "least_change_taken_as_resolved": "4%"}, "mean coordination number": {"bar": "missed, with an error in a change of 13% (15% among films), against a bar of 10% and 69% for predicting no change", "least_change_taken_as_resolved": "17%"}}}, "known_limit": "In the comparison with measurements, five of nine films with much La or Zr had a calculated κ of 1.6 to 1.8 times the measured one, though two of LaLuO₃ had a third too little. So a rise in κ that comes from adding either may not be real.", "atoms_in_the_cell": {"Hf": 11, "O": 69, "Ta": 10, "Zr": 11}, "density_g_per_cm3": 7.329, "youngs_modulus_gpa": 100.688, "mean_coordination": 6.25, "mean_bond_length_angstrom": 2.079, "formation_energy_ev_per_atom": -3.45, "bulk_modulus_gpa": 74.633, "shear_modulus_gpa": 39.481, "failures": [], "structure_from_the_learned_potential": {"cubic_cell_side_angstrom": 11.002, "positions_angstrom": {"Hf": [[1.085, 5.843, 7.253], [9.509, 5.126, 1.599], [0.909, 5.391, 4.125], [6.201, 6.284, 2.057], [4.879, 0.115, 4.156], [4.246, 3.652, 3.97], [8.705, 0.372, 8.11], [8.617, 2.804, 10.307], [4.698, 8.952, 1.619], [0.718, 8.679, 4.025], [8.889, 10.817, 4.887]], "O": [[0.649, 1.896, 1.693], [5.644, 9.964, 0.073], [10.431, 10.857, 0.425], [0.015, 7.034, 5.483], [10.255, 3.699, 0.058], [5.268, 2.256, 0.011], [6.537, 8.502, 2.446], [0.68, 4.961, 1.714], [1.706, 10.261, 8.033], [10.345, 1.133, 3.997], [4.205, 7.259, 6.575], [2.675, 4.682, 3.246], [3.793, 9.947, 3.013], [8.176, 6.586, 1.529], [8.632, 5.324, 6.422], [10.018, 1.465, 9.331], [1.974, 7.716, 7.923], [2.931, 5.174, 8.026], [10.064, 7.955, 3.116], [2.972, 8.558, 0.689], [3.895, 0.134, 6.442], [10.332, 6.274, 10.9], [1.837, 7.166, 3.427], [6.252, 4.41, 6.916], [5.79, 0.777, 2.522], [5.661, 7.26, 0.267], [5.63, 6.204, 8.407], [4.706, 0.674, 9.147], [1.004, 10.144, 2.711], [8.035, 3.747, 1.269], [9.449, 1.233, 6.392], [8.97, 10.605, 2.744], [7.405, 1.745, 8.887], [1.18, 1.683, 6.1], [5.423, 4.453, 2.145], [6.173, 2.932, 4.02], [5.728, 9.171, 7.61], [8.064, 4.448, 9.219], [3.659, 1.716, 4.528], [10.088, 9.857, 8.549], [7.599, 1.404, 0.432], [2.118, 3.533, 0.022], [4.49, 7.159, 2.734], [6.776, 10.891, 4.958], [10.543, 7.223, 8.014], [2.175, 0.594, 10.614], [0.406, 4.612, 8.73], [8.865, 3.187, 4.823], [2.09, 6.225, 10.418], [10.587, 9.727, 5.433], [7.26, 7.259, 6.313], [0.674, 8.839, 10.203], [2.817, 2.341, 8.271], [9.905, 5.424, 3.578], [2.358, 5.845, 5.603], [0.73, 3.28, 3.787], [0.228, 4.365, 5.968], [8.198, 9.979, 6.733], [8.163, 8.747, 4.518], [3.835, 3.536, 6.097], [7.356, 5.873, 3.899], [7.881, 7.309, 9.013], [8.613, 8.852, 0.136], [4.005, 8.591, 9.212], [4.854, 5.455, 4.895], [4.932, 9.057, 5.084], [2.196, 8.839, 5.557], [3.536, 2.578, 2.144], [7.338, 10.231, 9.252]], "Ta": [[10.608, 2.629, 5.276], [2.983, 1.803, 6.468], [10.739, 0.337, 2.186], [0.731, 4.846, 10.502], [1.848, 3.32, 2.021], [4.399, 5.399, 6.946], [6.669, 9.025, 5.966], [6.269, 0.577, 10.141], [2.373, 8.009, 10.064], [7.468, 5.688, 7.948]], "Zr": [[6.116, 8.354, 9.631], [0.406, 8.933, 7.16], [9.732, 7.916, 9.828], [0.507, 0.007, 9.737], [7.227, 4.268, 5.092], [3.599, 7.275, 4.536], [3.592, 9.193, 7.195], [8.439, 8.7, 2.09], [3.419, 1.973, 10.11], [8.971, 6.878, 4.885], [6.283, 2.538, 1.781]]}}, "structure_relaxed_by_dft": {"cubic_cell_side_angstrom": 11.004, "positions_angstrom": {"Hf": [[1.076, 5.839, 7.257], [9.51, 5.137, 1.589], [0.919, 5.387, 4.137], [6.197, 6.288, 2.049], [4.867, 0.111, 4.169], [4.248, 3.661, 3.952], [8.703, 0.377, 8.119], [8.607, 2.816, 10.313], [4.698, 8.958, 1.62], [0.727, 8.688, 4.028], [8.896, 10.82, 4.891]], "O": [[0.608, 1.902, 1.672], [5.656, 9.949, 0.071], [10.426, 10.778, 0.445], [0.025, 7.036, 5.494], [10.24, 3.721, 0.05], [5.267, 2.26, 11.002], [6.534, 8.497, 2.459], [0.68, 4.954, 1.704], [1.726, 10.241, 8.064], [10.356, 1.118, 4.013], [4.208, 7.273, 6.574], [2.659, 4.669, 3.253], [3.786, 9.922, 3.036], [8.179, 6.597, 1.553], [8.641, 5.313, 6.399], [10.004, 1.451, 9.371], [1.98, 7.708, 7.924], [2.932, 5.183, 8.028], [10.068, 7.973, 3.129], [2.982, 8.578, 0.669], [3.922, 0.138, 6.429], [10.331, 6.293, 10.913], [1.833, 7.16, 3.436], [6.253, 4.419, 6.895], [5.757, 0.758, 2.51], [5.673, 7.252, 0.268], [5.638, 6.213, 8.396], [4.69, 0.645, 9.169], [1.017, 10.168, 2.736], [8.018, 3.773, 1.253], [9.456, 1.249, 6.407], [8.956, 10.621, 2.755], [7.396, 1.746, 8.901], [1.18, 1.678, 6.107], [5.418, 4.451, 2.167], [6.168, 2.914, 4.014], [5.743, 9.176, 7.612], [8.064, 4.446, 9.206], [3.647, 1.721, 4.511], [10.091, 9.861, 8.542], [7.59, 1.41, 0.447], [2.102, 3.525, 0.017], [4.49, 7.16, 2.725], [6.775, 10.895, 4.953], [10.551, 7.224, 8.021], [2.161, 0.616, 10.618], [0.403, 4.619, 8.735], [8.881, 3.184, 4.789], [2.106, 6.225, 10.436], [10.577, 9.717, 5.438], [7.29, 7.268, 6.337], [0.675, 8.825, 10.199], [2.848, 2.347, 8.256], [9.924, 5.437, 3.569], [2.373, 5.854, 5.613], [0.719, 3.277, 3.783], [0.241, 4.365, 5.97], [8.194, 10.002, 6.732], [8.164, 8.748, 4.517], [3.844, 3.54, 6.078], [7.356, 5.87, 3.906], [7.895, 7.301, 9.011], [8.558, 8.832, 0.126], [4.022, 8.582, 9.206], [4.844, 5.471, 4.881], [4.937, 9.062, 5.09], [2.188, 8.85, 5.564], [3.536, 2.582, 2.138], [7.35, 10.234, 9.257]], "Ta": [[10.619, 2.617, 5.281], [2.995, 1.805, 6.451], [10.732, 0.333, 2.194], [0.735, 4.862, 10.513], [1.832, 3.311, 2.02], [4.39, 5.404, 6.927], [6.681, 9.031, 5.963], [6.272, 0.575, 10.15], [2.382, 8.006, 10.045], [7.472, 5.695, 7.931]], "Zr": [[6.138, 8.35, 9.627], [0.417, 8.931, 7.16], [9.73, 7.933, 9.83], [0.498, 10.997, 9.764], [7.24, 4.249, 5.078], [3.603, 7.292, 4.535], [3.608, 9.197, 7.202], [8.436, 8.709, 2.094], [3.419, 1.986, 10.104], [8.979, 6.872, 4.878], [6.266, 2.533, 1.784]]}}, "run_times": ["melt and quench on the learned potential PET-MAD-S 1.6 (with VASP's single points, to correct its pressure), 6 runs (97 to 101 atoms): 4,845 to 8,698 s each on 4 vCPUs (AMD EPYC).", "r²SCAN+rVV10 relaxation in VASP, 6 runs (97 to 101 atoms): 471 to 1,657 s each on 16 vCPUs (AMD EPYC).", "r²SCAN response to a field in VASP, 4 runs (97 to 101 atoms): 1,795 to 3,103 s each on 16 vCPUs (AMD EPYC).", "r²SCAN+rVV10 force constants in VASP, 4 runs (97 to 101 atoms): 557 to 1,084 s each on 16 vCPUs (AMD EPYC, Intel Xeon).", "r²SCAN+rVV10 elastic constants in VASP, 6 runs (97 to 101 atoms): 1,079 to 1,861 s each on 16 vCPUs (AMD EPYC, Intel Xeon).", "HSE06 levels in VASP, 4 runs (97 to 101 atoms): 289 to 323 s each on 16 vCPUs (AMD EPYC).", "r²SCAN optical spectrum in VASP, 4 runs (97 to 101 atoms): 499 to 1,150 s each on 16 vCPUs (AMD EPYC, Intel Xeon)."]}